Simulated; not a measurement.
{"formula": "LiMgHgF6", "space_group": "C2/c", "property": "band gap", "method": {"name": "HSE06, without phonons or spin–orbit coupling, but for the values that name the coupling", "program": "dft", "known_error": "We have no test on such magnets, and in our tests on 44 magnetic insulators of 3d metals HSE06 missed the measured gap by 0.7 eV on average."}, "notes": ["Whether the gap is direct is judged in the zone of the magnetic cell, which is twice as large as the crystal's primitive cell and folds its bands.", "That is with the moments along c, and is only an estimate, since a magnet's band edges may be other states in the two methods.", "The remaining notes are on the crystal's structure and ground state.", "r²SCAN can choose the wrong magnetic order, or give one to a crystal that really has none."], "caution": "The crystal's structure or ground state is in some doubt; see the notes after the results.", "values": {"band_gap_eV": 1.57, "gap_type": "indirect, but nearly direct", "least_direct_gap_eV": 1.58, "band_gap_with_spin_orbit_eV": 1.58, "sizes_of_the_largest_moments_within_atomic_spheres_μB": {"Hg": 0.37, "F": 0.16}}, "structure": {"cell": {"a": 5.142, "b": 8.906, "c": 9.325, "beta": 92.21}, "sites": [["Li", "4e", 0, 0.3335, 0.25], ["Mg", "4e", 0, 0.6758, 0.25], ["Hg", "4a", 0, 0, 0], ["F", "8f", 0.1563, 0.4921, 0.8673], ["F", "8f", 0.1734, 0.1615, 0.8698], ["F", "8f", 0.1906, 0.1873, 0.3575]], "relaxed_in": "r²SCAN", "starting_structure": "a calculated one from the Alexandria database"}, "ground_state": {"method": "r²SCAN", "program": "dft", "energy_above_hull_meV_per_atom": 49, "band_gap_eV": 0.5, "band_gap_with_spin_orbit_eV": 0.51, "magnetic_order": "antiferromagnetic"}, "notes_on_the_results": {"notes": ["The gap with spin–orbit coupling is HSE06's, plus the 0.01 eV that the coupling adds to the gap in r²SCAN on this structure.", "The remaining notes are on the crystal's structure and ground state.", "The crystal's relaxation began in space group P-31c with 18 atoms in the primitive cell, and didn't keep that symmetry.", "Against the structure on which the magnetic orders were first compared, the lowest one's relaxation strains the crystal by up to 2.4% and shifts atoms by up to 0.15 Å."]}, "run_times": {"this_property": ["HSE06 single point with band energies (36 atoms, 16 k-points, bands at 7 k-points, spin-polarised): 2.6 min on 16 vCPUs (Intel Xeon)."]}}